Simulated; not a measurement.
{"formula": "NbO(AsO4)", "space_group": "P4/n", "property": "phonon spectrum", "method": {"name": "harmonic phonons by finite displacements in r²SCAN", "program": "The DFT code for the forces and phonopy 4.13 for the interpolation, with our own scripts for the force constants and sums", "known_error": "In our tests of r²SCAN on insulators without moments, the highest optical frequency at Γ, without any longitudinal shift, was typically 1.3% from the measured one (91 crystals) and the entropy at 298 K 1.2% (62), with nine in ten within about 6 and 4%, but one soft polar mode was 30% too low."}, "notes": ["The force constants are from frozen waves at 7 distinct wavevectors, on a superlattice that is at least 15 Å across.", "The LO–TO splitting is from Born charges and ε∞ found by perturbation theory with r²SCAN.", "The optical frequencies at Γ are without the shift of the longitudinal modes.", "The sums over the modes are given whether or not the crystal survives to each temperature, and leave out anharmonicity and thermal expansion.", "An instability between the calculated wavevectors could be missed, as could a weak one to a uniform strain.", "The Debye temperature is that of a Debye spectrum with the same mean frequency, and can lie far from the usual one, which rests on the sound waves.", "The dispersion's lines are in the reciprocal axes of the conventional cell, and run from Γ up to the wave that doubles the primitive cell. A point with * is interpolated, which is least sure for the lowest branches, and can make a real mode imaginary. At ζ = 0 the longitudinal modes have their shift for that direction.", "The remaining notes are on the crystal's structure and ground state.", "In a wide-gap oxide of Ti, V, Nb, Ta, Mo or W, the gap in r²SCAN is typically 0 to 15% below the measured edge of absorption, by our tests."], "values": {"has_imaginary_modes": false, "highest_frequency_cm-1": 1019, "optical_frequencies_at_gamma_cm-1": [96, 96, 134, 137, 193, 194, 194, 208, 208, 222, 250, 250, 257, 257, 273, 284, 302, 302, 328, 328, 350, 391, 409, 436, 436, 444, 451, 469, 469, 740, 741, 814, 814, 814, 814, 821, 951, 980, 980], "highest_longitudinal_frequency_at_gamma_cm-1": 1019, "frequencies_at_zone_boundary_cm-1": {"Z": [63, 63, 116, 116, 121, 121, 148, 157, 172, 178, 178, 244, 254, 254, 255, 268, 268, 268, 298, 335, 335, 339, 344, 354, 354, 361, 425, 425, 442, 442, 487, 498, 810, 810, 815, 815, 816, 868, 937, 939, 992, 1012], "X": [72, 72, 78, 78, 144, 144, 162, 162, 187, 187, 223, 223, 243, 243, 256, 256, 287, 287, 293, 293, 332, 332, 348, 348, 410, 410, 418, 418, 459, 459, 481, 481, 741, 741, 814, 814, 818, 818, 964, 964, 999, 999], "A": [90, 90, 115, 115, 176, 176, 182, 182, 208, 208, 211, 211, 233, 233, 283, 283, 285, 285, 294, 294, 298, 298, 348, 348, 384, 384, 404, 404, 408, 408, 529, 529, 803, 803, 829, 829, 864, 864, 940, 940, 1010, 1010], "R": [93, 93, 109, 109, 139, 139, 152, 152, 211, 211, 222, 222, 234, 234, 254, 254, 296, 296, 304, 304, 330, 330, 344, 344, 362, 362, 409, 409, 432, 432, 514, 514, 811, 811, 816, 816, 857, 857, 941, 941, 1004, 1004], "M": [103, 103, 119, 119, 148, 148, 156, 156, 179, 179, 231, 231, 251, 251, 269, 269, 276, 276, 295, 295, 314, 314, 359, 359, 410, 410, 437, 437, 446, 446, 470, 470, 741, 741, 803, 803, 832, 832, 965, 965, 1012, 1012]}, "dispersion_cm-1": {"(ζ, 0, 0)": {"ζ = 0": [0, 0, 0, 96, 96, 134, 137, 193, 194, 194, 208, 213, 222, 250, 257, 257, 273, 284, 292, 302, 328, 328, 350, 364, 391, 409, 436, 444, 451, 469, 469, 487, 740, 741, 814, 814, 814, 821, 951, 980, 980, 1001], "ζ = 1/4*": [40, 43, 65, 90, 130, 133, 143, 183, 185, 193, 217, 220, 224, 251, 253, 264, 273, 283, 292, 301, 328, 334, 344, 363, 398, 406, 424, 442, 451, 465, 473, 486, 740, 741, 814, 814, 815, 820, 955, 974, 987, 1004], "ζ = 1/2": [72, 72, 78, 78, 144, 144, 162, 162, 187, 187, 223, 223, 243, 243, 256, 256, 287, 287, 293, 293, 332, 332, 348, 348, 410, 410, 418, 418, 459, 459, 481, 481, 741, 741, 814, 814, 818, 818, 964, 964, 999, 999]}, "(ζ, ζ, 0)": {"ζ = 0": [0, 0, 0, 96, 96, 134, 137, 193, 194, 194, 208, 213, 222, 250, 257, 257, 273, 284, 292, 302, 328, 328, 350, 364, 391, 409, 436, 444, 451, 469, 469, 487, 740, 741, 814, 814, 814, 821, 951, 980, 980, 1001], "ζ = 1/4*": [61, 74, 87, 114, 131, 137, 144, 170, 187, 188, 218, 223, 230, 254, 259, 270, 273, 280, 288, 300, 319, 335, 347, 361, 404, 405, 435, 436, 448, 466, 470, 478, 740, 742, 811, 812, 819, 822, 958, 971, 995, 1008], "ζ = 1/2": [103, 103, 119, 119, 148, 148, 156, 156, 179, 179, 231, 231, 251, 251, 269, 269, 276, 276, 295, 295, 314, 314, 359, 359, 410, 410, 437, 437, 446, 446, 470, 470, 741, 741, 803, 803, 832, 832, 965, 965, 1012, 1012]}, "(0, 0, ζ)": {"ζ = 0": [0, 0, 0, 96, 96, 134, 137, 193, 194, 194, 208, 208, 227, 250, 250, 257, 257, 273, 297, 302, 302, 328, 328, 350, 391, 409, 436, 436, 444, 469, 469, 476, 741, 814, 814, 814, 814, 821, 891, 951, 980, 1019], "ζ = 1/4*": [63, 63, 108, 108, 108, 143, 154, 154, 163, 193, 193, 218, 233, 251, 251, 267, 267, 274, 293, 321, 321, 336, 342, 342, 371, 378, 429, 429, 456, 456, 467, 490, 812, 812, 819, 819, 821, 825, 924, 941, 982, 1018], "ζ = 1/2": [63, 63, 116, 116, 121, 121, 148, 157, 172, 178, 178, 244, 254, 254, 255, 268, 268, 268, 298, 335, 335, 339, 344, 354, 354, 361, 425, 425, 442, 442, 487, 498, 810, 810, 815, 815, 816, 868, 937, 939, 992, 1012]}}, "density_of_states": {"bin_width_cm-1": 100, "percent_of_modes": [6, 18, 22, 15, 13, 2, 0, 2, 13, 6, 3]}, "mean_frequency_cm-1": 418, "mean_frequency_by_element_cm-1": {"Nb": 261, "As": 339, "O": 466}, "debye_temperature_of_the_mean_frequency_K": 802, "widest_gap_cm-1": 211, "branch_groups": [{"branches": 32, "range_cm-1": [0, 529], "kinetic_energy_percent": {"O": 66, "Nb": 18, "As": 16}}, {"branches": 6, "range_cm-1": [740, 868], "kinetic_energy_percent": {"O": 86, "As": 11}}, {"branches": 4, "range_cm-1": [891, 1019], "kinetic_energy_percent": {"O": 93}}], "zero_point_energy_meV_per_atom": 77.8, "vibrational_free_energy_meV_per_atom": {"50 K": 78, "100 K": 76, "200 K": 68, "298 K": 53, "600 K": -27, "1000 K": -187}, "vibrational_entropy_J_per_K_mol_atoms": {"50 K": 1.0, "100 K": 4.1, "200 K": 11.5, "298 K": 17.9, "600 K": 32.1, "1000 K": 44.0}, "isochoric_heat_capacity_J_per_K_mol_atoms": {"50 K": 2.4, "100 K": 7.3, "200 K": 14.1, "298 K": 17.8, "600 K": 22.4, "1000 K": 23.9}, "isochoric_specific_heat_at_298_K_J_per_g_K": 0.502, "mean_on_site_force_constant_N_per_m": {"Nb": 557, "As": 776, "O": 283}, "rms_displacement_along_one_axis_at_298_K_Å": {"Nb": 0.064, "As": 0.069, "O": 0.093}, "rms_displacement_along_one_axis_at_0_K_Å": {"Nb": 0.032, "As": 0.034, "O": 0.059}, "rms_displacement_by_axis_at_298_K_Å": {"Nb": {"c": 0.064, "perpendicular to c": 0.065}, "As": {"c": 0.079, "perpendicular to c": 0.063}, "O": {"c": 0.096, "perpendicular to c": 0.092}}}, "structure": {"origin_choice": 2, "cell": {"a": 6.569, "c": 4.083}, "sites": [["Nb", "2c", 0.25, 0.25, 0.2932], ["As", "2a", 0.25, 0.75, 0], ["O", "2c", 0.25, 0.25, 0.7257], ["O", "8g", 0.0464, 0.6974, 0.7675]], "relaxed_in": "r²SCAN", "starting_structure": "a calculated one, made by putting other elements into a structure from the Materials Project or the Crystallography Open Database and relaxing it with the learned potential PET-OMat"}, "ground_state": {"method": "r²SCAN", "program": "dft", "energy_above_hull_meV_per_atom": 0, "magnetic_order": "none"}, "notes_on_the_results": {"notes": ["The zone's boundary is listed only where a wave doubles the cell. The softest mode there has 37% of its kinetic energy on As, 32% on O and 31% on Nb, and moves the atoms mostly perpendicular to c."]}, "run_times": {"this_property": ["r²SCAN single point, 13 runs (14 atoms, 64 k-points): 11 to 22 s each on 4 vCPUs (AMD EPYC), summing to 4.2 min.", "r²SCAN single point, 61 runs: from 10 s (28 atoms, 32 k-points) to 47 s (56 atoms, 16 k-points) on 16 vCPUs (AMD EPYC), summing to 18 min.", "r²SCAN DFPT permittivity and Born charges with their ground state (14 atoms, 48 k-points, further k-points of its own for the field's response): 22 s on 4 vCPUs (AMD EPYC 9R45).", "phonopy, phonon spectrum and thermal properties from given force constants (14 atoms): 3 s on 4 vCPUs (AMD EPYC).", "phonopy, phonon density of states from given force constants (14 atoms): 2 s on 4 vCPUs (AMD EPYC).", "phonopy, phonon dispersion from given force constants (14 atoms): 2 s on 4 vCPUs (AMD EPYC).", "Together these used 5.0 vCPU-hours."]}}